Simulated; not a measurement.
{"formula": "Tl2CeP2S7", "space_group": "P2_1/c", "property": "relaxed structure and ground state", "method": {"name": "r²SCANh", "program": "dft", "in_general": "The crystal is relaxed with density functional theory in a plane-wave PAW code, using r²SCANh, a hybrid of r²SCAN with a tenth of exact exchange, with spin. DFT starts from a learned potential's guess (PET-MAD or PET-OMat) where that lies near the starting structure, and from the starting structure too where the guess goes far. A few collinear magnetic orders are tried wherever a moment survives, and the relaxation keeps the starting symmetry unless such an order lowers it. All this is at 0 K, for perfectly ordered crystals, without zero-point energy, spin–orbit coupling, a Hubbard U or long-range dispersion forces. Here r²SCAN relaxes each crystal first and searches its magnetic orders. r²SCANh then relaxes it again on a coarser k-mesh, and its energy is corrected to the usual mesh by the change that r²SCAN shows between the two. That leaves an error of about 2 meV per atom in an insulator, and up to 20 in a metal. Where both functionals give a crystal no moments and a gap of over 0.15 eV, and r²SCAN shows that the coarser mesh displaces its structure, that is corrected in the same way.", "caveats": ["Elemental Ce has several states of the f electrons in r²SCANh, and we haven't checked that the lowest is found. So a formation energy is less sure than usual.", "Spin–orbit coupling, which is left out, may narrow this gap. In our tests on 202 insulators with thallium, pooled over methods from PBE and r²SCAN to hybrids and G₀W₀, it took 0.15 eV off the gap in the median, and up to 1.0."]}, "notes": ["Ce's 4f electrons are in the valence. Functionals often place such levels poorly, and we haven't tested r²SCANh on them.", "Elemental Ce has several states of the f electrons in r²SCANh, and we haven't checked that the lowest is found. So a formation energy is less sure than usual."], "structure": {"cell": {"a": 9.564, "b": 6.766, "c": 20.692, "beta": 108.96}, "sites": [["Tl", "4e", 0.1951, 0.0158, 0.3215], ["Tl", "4e", 0.241, 0.5256, 0.489], ["Ce", "4e", 0.3374, 0.0309, 0.6528], ["P", "4e", 0.0254, 0.0081, 0.4518], ["P", "4e", 0.4395, 0.5103, 0.3349], ["S", "4e", 0.0581, 0.2425, 0.6], ["S", "4e", 0.0853, 0.7449, 0.0991], ["S", "4e", 0.231, 0.0042, 0.7685], ["S", "4e", 0.2467, 0.0258, 0.4822], ["S", "4e", 0.4141, 0.0573, 0.2175], ["S", "4e", 0.4622, 0.7416, 0.4005], ["S", "4e", 0.4879, 0.2386, 0.8937]], "relaxed_in": "r²SCANh", "starting_structure": "a measured one from the Crystallography Open Database", "before_relaxation": {"space_group": "P2_1/c", "cell": {"a": 9.27, "b": 6.675, "c": 20.486, "beta": 108.41}, "sites": [["Tl", "4e", 0.1752, 0.008, 0.313], ["Tl", "4e", 0.2458, 0.5123, 0.4899], ["Ce", "4e", 0.3383, 0.0226, 0.6518], ["P", "4e", 0.0329, 0.0063, 0.4533], ["P", "4e", 0.4324, 0.5118, 0.3349], ["S", "4e", 0.0519, 0.2447, 0.6005], ["S", "4e", 0.0733, 0.7485, 0.0998], ["S", "4e", 0.2194, 0.0004, 0.7659], ["S", "4e", 0.2609, 0.0204, 0.4885], ["S", "4e", 0.4106, 0.0529, 0.2159], ["S", "4e", 0.4497, 0.7477, 0.3991], ["S", "4e", 0.4736, 0.238, 0.8943]]}}, "values": {"volume_Å3_per_atom": 26.38, "density_g_per_cm3": 4.38, "formation_energy_eV_per_atom": -0.959, "band_gap_eV": 2.74, "least_direct_gap_eV": 2.74, "magnetic_order": "ferromagnetic", "net_spin_moment_μB_per_formula_unit": 1.0, "largest_atomic_spin_moment_μB": 0.99}, "measured": ["Measured at 175 K: a = 9.270 Å, b = 6.675 Å, c = 20.486 Å and β = 108.41° (McGuire et al., Chemistry of Materials, 2005; COD 4000520). The relaxed volume is 5.3% larger. In the measured cell, the relaxed fractional coordinates put every atom within 0.22 Å of its measured place."], "notes_on_the_results": {"notes": ["Relaxed Tl₂CeP₂S₇: space group P2_1/c, 48 atoms in the primitive cell, 26.38 Å³ per atom, 4.38 g/cm³", "Neighbours: Tl1 has 7 S at 3.15 to 3.76 Å [2 more S at 3.89 Å]. Tl2 has 9 S at 3.26 to 3.82 Å [1 more S at 3.96 Å]. Ce has 8 S at 2.90 to 3.35 Å. P1 has 3 S (1 at 2.01, 1 at 2.02 and 1 at 2.03 Å) and 1 P at 2.20 Å. P2 has 4 S (1 at 2.02, 2 at 2.04 and 1 at 2.06 Å). S1 has 1 P at 2.03 Å, 1 Ce at 2.91 Å and 3 Tl (1 at 3.26, 1 at 3.76 and 1 at 3.82 Å). S2 and S3 have 1 P at 2.02 Å, 1 Ce at 2.90 to 2.97 Å and 2 Tl at 3.47 to 3.73 Å. S4 has 1 P at 2.01 Å, 3 Tl (1 at 3.20 and 2 at 3.39 Å) and 1 Ce at 3.35 Å. S5 has 1 P at 2.06 Å, 2 Ce at 3.01 and 3.08 Å and 1 Tl at 3.47 Å. S6 has 1 P at 2.04 Å, 1 Ce at 2.94 Å and 3 Tl (1 at 3.15, 1 at 3.51 and 1 at 3.53 Å). S7 has 1 P at 2.04 Å, 1 Ce at 2.95 Å and 2 Tl at 3.18 and 3.26 Å. The shortest Ce–P distance is 3.45 Å and Tl–P 3.57 Å.", "Formation energy: −0.959 eV per atom, from hcp Tl (space group P6_3/mmc), double hcp Ce (space group P6_3/mmc, ferrimagnetic in the lowest state that our search found in r²SCANh; r²SCANh puts this form 228 meV per atom lower than fcc Ce), black P (space group Cmce; measured enthalpies usually start from red P or else from white P, which lies higher) and orthorhombic S₈ (space group Fddd).", "Magnetism: ferromagnetic, with a net moment of 1.00 μB per formula unit (μ₀M = 0.037 T). The moments within atomic spheres, whose radii are about 0.4 of each atom's shortest bond and so grow with it, are Ce 0.99 μB. This order is the lowest that a search in r²SCAN found from six collinear starts. r²SCANh didn't give both parallel and opposed spins in states that can be compared, so no energy between orders is given.", "r²SCAN had relaxed the crystal to 26.38 Å³ per atom.", "Band gap (r²SCANh): 2.74 eV, direct, at the zone-boundary point k = (0.5, 0, 0). Both edges belong to the majority spin. Spin–orbit coupling, which is left out, may narrow this gap. In our tests on 202 insulators with thallium, pooled over methods from PBE and r²SCAN to hybrids and G₀W₀, it took 0.15 eV off the gap in the median, and up to 1.0. On this structure r²SCAN's gap is 0.97 eV, and direct. Here k is in the reciprocal axes of the conventional cell."]}, "run_times": {"this_calculation": ["The learned potential PET-MAD, first guess at the structure, which DFT may not use (48 atoms): 18 s on 4 vCPUs (AMD EPYC).", "r²SCAN single point, 9 runs (48 atoms): from 95 s (12 k-points, spin-polarised, light settings) to 14 min (36 k-points, spin-polarised) on 16 vCPUs, summing to 64 min.", "r²SCAN single point (48 atoms, 48 k-points, spin-polarised): 17 min on 32 vCPUs (Intel Xeon).", "r²SCAN relaxation, with its SCF unconverged, 2 runs (48 atoms, spin-polarised): 5.8 min (18 k-points) and 9.0 min (36 k-points) on 16 vCPUs (AMD EPYC).", "r²SCAN relaxation, 2 runs (48 atoms, spin-polarised): 15 min (36 k-points, 2 steps) and 37 min (18 k-points, 14 steps) on 32 vCPUs (AMD EPYC).", "r²SCAN relaxation (48 atoms, 36 k-points, spin-polarised, 2 steps): 34 min on 16 vCPUs (Intel Xeon).", "r²SCANh single point, 5 runs (48 atoms, spin-polarised): from 27 min (4 k-points) to 1.7 h (6 k-points) on 32 vCPUs, summing to 4.7 h.", "PBEsol+U single point, with its SCF unconverged, 4 runs (48 atoms, 4 k-points, spin-polarised): 9.0 to 21 min each on 4 vCPUs (AMD EPYC), summing to 58 min.", "PBEsol+U single point, 2 runs (48 atoms, 4 k-points, spin-polarised): 5.5 to 5.8 min each on 16 vCPUs (AMD EPYC).", "PBEsol+U single point, 2 runs (48 atoms, 4 k-points, spin-polarised): 68 to 70 s each on 4 vCPUs (AMD EPYC).", "PBEsol+U search for the lowest filling of the orbitals, 2 runs (48 atoms, 4 k-points, spin-polarised, light settings): 3.7 to 4.9 min each on 4 vCPUs (AMD EPYC).", "r²SCANh relaxation (48 atoms, 6 k-points, spin-polarised, 5 steps): 1.7 h on 32 vCPUs (AMD EPYC).", "r²SCANh relaxation, with its SCF unconverged, 4 runs (48 atoms, 6 k-points, spin-polarised): 6.0 to 29 min each on 32 vCPUs, summing to 53 min.", "r²SCAN single point with band energies, with its SCF unconverged, 4 runs (48 atoms, 36 k-points, spin-polarised): from 9.9 min to 14 min (both of those: bands at 58 k-points) on 16 vCPUs, summing to 51 min.", "r²SCAN single point with band energies, 2 runs (48 atoms, 36 k-points, spin-polarised): 8.7 min (bands at 33 k-points) and 8.9 min (bands at 58 k-points) on 32 vCPUs (AMD EPYC).", "r²SCANh single point with band energies (48 atoms, 4 k-points, bands at 2 k-points, spin-polarised): 21 min on 32 vCPUs (AMD EPYC).", "Together these used 341 vCPU-hours."]}}